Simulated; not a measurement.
{"formula": "Sr2Rh6P5", "space_group": "I4/mmm", "property": "Bader charges", "method": {"name": "r²SCAN, with Bader's analysis of the density", "program": "our DFT code", "known_error": "In our tests on over 100 crystals, our DFT code's and VASP's mean charges of an element differed by 0.01 e in the median, and by about 0.3 e at most, in perchlorates, where our DFT code's match a calculation with all the electrons."}, "notes": ["Sites are numbered by element in the order of the structure's list, and are given only where an element's atoms differ by 0.05 e or more.", "A Bader charge is not an oxidation state: in a salt it's usually smaller, and in an alloy it also counts how the atoms share the space.", "Our own script averages the atoms' charges, and gives any maximum of the density on a bond between two like atoms of a non-metal or metalloid to those atoms.", "Electrons between the atoms, as in an electride, count as an atom's unless the density has a maximum there."], "structure": {"cell": {"a": 3.92, "c": 29.413}, "sites": [["Sr", "4e", 0, 0, 0.1466], ["Rh", "4d", 0, 0.5, 0.25], ["Rh", "8g", 0, 0.5, 0.048], ["P", "2a", 0, 0, 0], ["P", "4e", 0, 0, 0.2936], ["P", "4e", 0, 0, 0.4098]], "relaxed_in": "r²SCAN", "starting_structure": "a calculated one, made by putting other elements into a structure from the Materials Project or the Crystallography Open Database and relaxing it with the learned potential PET-OMat"}, "values": {"mean_charges_e": {"Sr": 1.44, "Rh": -0.17, "P": -0.38}, "charges_of_unlike_sites_e": {"Rh1": -0.21, "Rh2": -0.15, "P1": 0.02, "P2": -0.47, "P3": -0.48}, "mean_basin_volumes_Å3": {"Sr": 18.5, "Rh": 16.4, "P": 18.1}}, "ground_state": {"method": "r²SCAN", "program": "our DFT code", "energy_above_hull_meV_per_atom": 33, "magnetic_order": "none"}, "run_times": {"this_property": ["Our DFT code, r²SCAN single point with Bader charges (13 atoms, 400 k-points): 41 s on 4 vCPUs (AMD EPYC)."]}}